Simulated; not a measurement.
{"formula": "InSb", "space_group": "F-43m", "property": "the elastic constants, and the bulk, shear and Young's moduli, in a hybrid", "method": {"name": "small strains in a hybrid, starting from the crystal as relaxed in PBE0", "program": "dft", "run_in": "PBE0", "as_run": ["The DFT code strained the relaxed crystal in PBE0. Its stresses are corrected for a coarse k-mesh by runs of r²SCAN. r²SCAN has next to no gap there, so that correction is rough. With unscreened exchange a metal's shear constants may be further off."], "in_general": "The crystal is strained slightly along each independent direction, in the hybrid that relaxed it and its own magnetic order. Each cell's atoms are relaxed on a coarse k-mesh, and r²SCAN's change of stress on a fine one corrects for that, except in a magnetic or correlated insulator, or where a strain nearly closes r²SCAN's gap. The moduli are Hill's means at 0 K. The DFT code relaxes the crystal and each strained cell's atoms, and gives the stresses. Our own scripts combine them and fit the constants."}, "caution": "Some of these results are doubtful; see the notes after them.", "values": {"bulk_modulus_in_GPa": 45, "shear_modulus_in_GPa": 24, "Young's_modulus_in_GPa": 62}, "structure": {"cell": {"a": 6.538}, "sites": [["In", "4a", 0, 0, 0], ["Sb", "4c", 0.25, 0.25, 0.25]], "relaxed_in": "PBE0", "starting_structure": "a measured one from the Crystallography Open Database"}, "notes_on_the_results": {"notes": ["The DFT code strained the relaxed crystal in PBE0. Its stresses are corrected for a coarse k-mesh by runs of r²SCAN. r²SCAN has next to no gap there, so that correction is rough. With unscreened exchange a metal's shear constants may be further off.", "Elastic constants in GPa (atoms relaxed under strains of about 2%): C₁₁ = 67.0, C₁₂ = 34.2, C₄₄ = 31.5.", "A polycrystal, by Hill's mean: bulk modulus 45.1 GPa, shear modulus 24.3 GPa, Young's modulus 61.7 GPa, Poisson's ratio 0.27.", "With 1,000 k-points on the coarse mesh in place of 729, the bulk and shear moduli are 45.1 and 24.2 GPa, and single strains' stiffnesses move by up to 1%.", "Held at the hybrid's lattice and not its own, and with its atoms relaxed, r²SCAN gives a bulk modulus of 45.2 GPa and a shear modulus of 22.6 GPa."], "on_the_method": {"caveats": ["With 1,000 k-points on the coarse mesh in place of 729, the bulk and shear moduli are 45.1 and 24.2 GPa, and single strains' stiffnesses move by up to 1%."]}}, "run_times": {"this_calculation": ["r²SCAN relaxation in a fixed cell for the elastic constants (2 atoms, 18×18×18 k-mesh, 1 step): 10 s on 4 vCPUs (AMD EPYC).", "r²SCAN relaxation in a fixed cell for the elastic constants, 2 runs (2 atoms, 18×18×18 k-mesh, 3 steps): 41 to 50 s each on 16 vCPUs (Intel Xeon).", "PBE0 relaxation in a fixed cell for the elastic constants, 2 runs (2 atoms, 9×9×9 k-mesh, 3 steps): 4.0 to 4.3 min each on 16 vCPUs (Intel Xeon).", "r²SCAN single point for the elastic constants, 6 runs (2 atoms): from 5 s (9×9×9 k-mesh) to 25 s (18×18×18 k-mesh) on 4 vCPUs (AMD EPYC), summing to 71 s.", "PBE0 single point for the elastic constants, 2 runs (2 atoms, 10×10×10 k-mesh): 2.1 to 2.2 min each on 16 vCPUs (AMD EPYC).", "Together these used 3.9 vCPU-hours."]}}